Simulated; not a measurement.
{"formula": "Co6Ga5Al", "space_group": "Cmmm", "property": "electric field gradients and quadrupole couplings", "method": {"name": "r²SCAN", "program": "dft", "known_error": "In our tests on 74 crystals, none a known magnet or with a U, 83 quadrupole couplings lay typically 10% from the measured ones, but small ones can be far off, and in four salts with nearly degenerate d orbitals Fe's Mössbauer splittings were mostly 1.6 to 3 times too large."}, "notes": ["The gradients are for atoms at rest. Vzz is the tensor's principal value of largest size. A coupling is the size of eQVzz/h, for the isotope's tabulated quadrupole moment Q (Stone, IAEA, INDC(NDS)-0833, 2021). A site's number counts its element's sites in the structure's order.", "The gradients are those of the magnetic state, whose order, uneven filling of the orbitals or slight distortion can give a site a gradient or an asymmetry that the structure's symmetry forbids. Where it makes a site's atoms differ, the largest is given. An NQR line leaves out the hyperfine field of that order, which would split it.", "The remaining notes are on the crystal's structure and ground state.", "r²SCAN can give a metal moments that are too large, or that the real one lacks, and can choose the wrong order."], "values": {"sites": {"Co1": {"Vzz_1e21_V_per_m2": -1.4, "asymmetry": 0.25, "isotope": "59Co", "quadrupole_coupling_size_MHz": 14.3, "highest_NQR_line_MHz": 3.04}, "Co2": {"Vzz_1e21_V_per_m2": -1.29, "asymmetry": 0.11, "isotope": "59Co", "quadrupole_coupling_size_MHz": 13.1, "highest_NQR_line_MHz": 2.8}, "Ga1": {"Vzz_1e21_V_per_m2": -0.6, "asymmetry": 0.37, "isotope": "69Ga", "quadrupole_coupling_size_MHz": 2.47, "highest_NQR_line_MHz": 1.26}, "Ga2": {"Vzz_1e21_V_per_m2": 0.8, "asymmetry": 0.21, "isotope": "69Ga", "quadrupole_coupling_size_MHz": 3.32, "highest_NQR_line_MHz": 1.67}, "Ga3": {"Vzz_1e21_V_per_m2": 1.28, "asymmetry": 0.1, "isotope": "69Ga", "quadrupole_coupling_size_MHz": 5.27, "highest_NQR_line_MHz": 2.64}, "Al": {"Vzz_1e21_V_per_m2": 0.2, "asymmetry": 0.48, "Vzz_axis": "along c", "isotope": "27Al", "quadrupole_coupling_size_MHz": 0.719, "highest_NQR_line_MHz": 0.207}}}, "structure": {"cell": {"a": 4.069, "b": 12.202, "c": 5.602}, "sites": [["Co", "4k", 0, 0, 0.2484], ["Co", "8n", 0, 0.333, 0.2501], ["Ga", "2b", 0.5, 0, 0], ["Ga", "4i", 0, 0.1666, 0], ["Ga", "4j", 0, 0.1648, 0.5], ["Al", "2c", 0.5, 0, 0.5]], "relaxed_in": "r²SCAN", "starting_structure": "a calculated one from the Alexandria database"}, "ground_state": {"method": "r²SCAN", "program": "dft", "energy_above_hull_meV_per_atom": 0, "magnetic_order": "antiferromagnetic"}, "notes_on_the_results": {"notes": ["By Löwdin's projections, Al's p orbital along the axis of Vzz holds 0.77 electrons, and the two across it 0.78 each on average. These counts move charge from anions to cations, so they compare only between sites with like neighbours, and to about 0.03 electron. In our tests an imbalance of under 0.2 electron followed the gradient poorly.", "At Co1, Co2, Ga1, Ga2 and Ga3, a coarser mesh of k-points may change the gradient by up to a quarter, or by 0.04 × 10²¹ V/m² where it is small."]}, "run_times": {"this_property": ["r²SCAN single point with electric field gradients, 2 runs (12 atoms, spin-polarised): 81 s (576 k-points) and 2.0 min (1,344 k-points) on 16 vCPUs (AMD EPYC).", "r²SCAN single point (12 atoms, 800 k-points, spin-polarised): 65 s on 16 vCPUs (AMD EPYC).", "Together these used 72 vCPU-minutes."]}}